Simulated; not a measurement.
{"formula": "Ca2Al(SO4)2ClF2·4H2O", "space_group": "I4/m", "property": "effective masses", "method": {"name": "r²SCAN without spin–orbit coupling or phonons, as the bare bands' conductivity masses, averaged over each edge's carriers at 300 K", "program": "The DFT code and BoltzTraP2 26.3.1", "known_error": "We have no test on bands as narrow as its holes', whose masses depend strongly on the functional, and whose real carriers often hop as small polarons, while in our tests the electrons' masses of 12 semiconductors were 8% off HSE06's."}, "notes": ["A carrier's mass is the harmonic mean over directions.", "The distance to the next band is the least at one k-point, among the states within 0.1 eV of the edge.", "Values are capped at 50 mₑ. A heavier mass is only rough, and the interpolation's noise can make it far too light.", "Coordinates of k are in the reciprocal axes of the conventional cell.", "The remaining notes are on the crystal's structure and ground state.", "The gap in r²SCAN is typically 20 to 30% too narrow, by our tests."], "values": {"electron_mass_mₑ": 0.52, "electron_masses_by_direction_mₑ": {"in the ab plane": 0.53, "along c": 0.51}, "electron_density_of_states_mass_mₑ": 0.51, "effective_density_of_conduction_states_at_300_K_per_cm3": 9.2e+18, "conduction_bottom_at": "Γ", "distance_to_the_next_conduction_band_eV": 1.42, "hole_mass_mₑ": 26, "hole_masses_by_direction_mₑ": {"in the ab plane": 20, "along c": "over 50"}, "hole_density_of_states_mass_mₑ": 25, "effective_density_of_valence_states_at_300_K_per_cm3": 3.1e+21, "valence_top_at": "zone-boundary point k = (0, 0, 1)", "distance_to_the_next_valence_band_eV": 0.0}, "structure": {"cell": {"a": 6.842, "c": 13.266}, "sites": [["Ca", "4e", 0, 0, 0.2997], ["Al", "2a", 0, 0, 0], ["H", "16i", 0.1062, 0.3371, 0.0601], ["S", "4d", 0, 0.5, 0.25], ["Cl", "2b", 0, 0, 0.5], ["O", "8h", 0.0502, 0.2759, 0], ["O", "16i", 0.067, 0.6631, 0.3148], ["F", "4e", 0, 0, 0.1323]], "relaxed_in": "r²SCAN", "starting_structure": "a measured one from the Crystallography Open Database"}, "ground_state": {"method": "r²SCAN", "program": "dft", "energy_above_hull_meV_per_atom": 2, "magnetic_order": "none"}, "notes_on_the_results": {"notes": ["Holes, whose edge lies at the zone-boundary point k = (0, 0, 1): 20.5 mₑ in the ab plane and 52 along c, with a harmonic mean of 25.7. Their density-of-states mass, with all bands and valleys, is 24.9 mₑ. Two bands meet at the edge."]}, "run_times": {"this_property": ["r²SCAN single point with band energies, 5 runs (28 atoms, 32 k-points): from 9 s (bands at 34 k-points) to 24 s (bands at 320 k-points) on 16 vCPUs (AMD EPYC), summing to 76 s.", "r²SCAN single point with band energies (28 atoms, 32 k-points, bands at 1 k-point): 9 s on 4 vCPUs (AMD EPYC).", "BoltzTraP2, band interpolation and Boltzmann transport (28 atoms, 8 bands, 193 irreducible k-points): 9 s on 4 vCPUs (Intel Xeon).", "Together these used 21 vCPU-minutes."]}}